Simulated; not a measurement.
{"title": "As₂(g) → As₂*, on GaAs(111)B-2×2", "sort": "adsorption of a growth species", "process": "epitaxy on GaAs from the vapour, or its doping, pretreatment or contamination", "equation": "As₂(g) → As₂*", "surface": "GaAs(111)B-2×2: one As trimer and one rest atom in each 2×2 unit. It is clean. In the equation, * marks a group on the surface.", "molecules": ["diarsenic"], "series": [{"series": "adsorption of a growth species, as the face changes (reaction: As₂(g) → As₂*; crystal: GaAs; cover: none)", "what_changes": "the face", "here": "(111)B-2×2"}, {"series": "adsorption of a growth species, as the reaction changes (crystal: GaAs; face: (111)B-2×2; cover: none)", "what_changes": "the reaction", "here": "As₂(g) → As₂*"}, {"series": "adsorption of a growth species, as the crystal changes (reaction: As₂(g) → As₂*; face: (111)B-2×2; cover: none)", "what_changes": "the crystal", "here": "GaAs"}], "method": {"slab": "The slab has 6 atomic layers, and was built at the bulk's r²SCAN+rVV10 lattice constants. Its lowest two layers are held, as is the underside's ending of H on three dangling bonds in four and AsH₃ on the fourth. The top's reconstruction and cover were chosen, and weren't tested against others. For this record DFT relaxed all but the 45 held atoms of the slab's 102 (Ga₃₆As₄₈H₁₈), in a periodic cell of 13.83 by 13.83 Å at 60° (1.66 nm²) that is 27.5 Å high.", "dft": "Plane-wave PAW DFT in our DFT code, with a cutoff of 510 eV (around which the plane waves fade out), a 2×2 mesh of k-points shifted from Γ by 0.5 and 0.5 of a step, Gaussian smearing of 0.02 eV and a dipole correction. Each gas is one molecule in a box, at the same cutoff. Structures were converged on r²SCAN+rVV10's own forces, to 0.03 eV/Å unless a doubt says otherwise, by our optimiser, in which a learned potential only chooses the next point. Each energy is then a single point with a search for lower electronic states, magnetic ones included. The values in HSE06-D3(BJ), rev-vdW-DF2, RPBE and ωB97M-V are such single points on r²SCAN+rVV10's structures, and not those methods' own minima or saddles. RPBE has no dispersion term, so can put a state that dispersion binds, as it does a large adsorbed molecule, far too high.", "search": "Where a state's sites or forms were searched, that was done with the potential PET-MAD (PET-MAD-S 1.6, learned from r²SCAN without spin), with D3(BJ) added. DFT relaxed the lowest few, and its lowest is given, passing over any that were seen to have split or swapped atoms. A lower form may exist. The potential also began with the molecule inside the surface's bonds, and from the forms that like molecules took on like faces."}, "known_errors": ["This sort of step hasn't been checked against measurements. Where 17 of our saddles' energies from the gas were set against experiments, mostly for small molecules on silicon and metals, r²SCAN+rVV10 was off by 0.38 eV on average (70% of their mean size), and too low in 16. On the same structures the error was 0.30 eV (55%) in rev-vdW-DF2, 0.28 eV (51%) in RPBE.", "On our structures, mostly of non-metals, VASP's single points repeated 133 of r²SCAN+rVV10's barriers to 0.008 eV on average (1% of their mean size), and 159 reaction energies to 0.012 eV (1%). A finer k-mesh moved such values by under 0.01 eV on average (under 1%), and by 0.17 eV at most.", "Energies are electronic ones, extrapolated to no smearing, with no zero-point, thermal or entropy terms and no spin–orbit coupling. They hold for this slab and coverage, and the slab's size wasn't varied for this case."], "doubts": ["Some of these results are doubtful; see the notes after them."], "values": [{"quantity": "adsorption energy", "definition": "The energy with the molecule in the lowest place that was found, less that of the surface and the molecule apart, so it's negative where it binds. No path from the gas was calculated.", "eV": {"r²SCAN+rVV10": -1.6, "HSE06-D3(BJ)": -1.97, "rev-vdW-DF2": -1.4, "RPBE": -0.77, "ωB97M-V": -1.44}, "agreement": "The slab's 4 methods with dispersion agree on the sign, and span 0.57 eV, or 36% of r²SCAN+rVV10's value. RPBE, without dispersion, has the same sign as r²SCAN+rVV10."}], "states": {"about": "All of these are r²SCAN+rVV10's, unless a key names another method. An atom's number is its place in the cell, and a bonded neighbour is any atom within about 1.3 times the sum of the covalent radii, which at a saddle can be a mere contact. Bader's charges are left out where their basins were doubtful, and on a slab with covalent bonds between like atoms, where their signs can mislead. Löwdin's are on another scale, and are too positive by the electrons that their orbitals miss, as their mean shows. A slab's gap and edges are those of the whole thin slab at its k-points, surface states and underside included, so they aren't the material's own. Those points omit Γ, so they can overstate even the slab's gap, and serve only to compare states. Where a molecule has no bound empty level, its LUMO is a state of its box. The dipole is the whole cell's, and is positive where its positive end is on top.", "each": [{"state": "the surface", "formula": "Ga₃₆As₄₈H₁₈", "forms_relaxed_by_dft": 1, "loewdin_charges_e": {"mean of all atoms": 0.03}, "gap_eV": {"r²SCAN+rVV10": 1.77, "HSE06-D3(BJ)": 2.15}, "band_edges_from_the_vacuum_eV": {"r²SCAN+rVV10": {"highest_filled": -5.31, "lowest_empty": -3.54}, "HSE06-D3(BJ)": {"highest_filled": -5.48, "lowest_empty": -3.33}}, "dipole_e_Å": -1.54}, {"state": "As₂ in the gas", "formula": "As₂", "bonded_neighbours_Å": {"As1": "As2 2.09", "As2": "As1 2.09"}, "loewdin_charges_e": {"As1": 0.06, "As2": 0.06, "mean of all atoms": 0.06}, "homo_lumo_gap_eV": {"r²SCAN+rVV10": 3.47, "HSE06-D3(BJ)": 4.04}}, {"state": "As₂ on the surface", "formula": "Ga₃₆As₅₀H₁₈", "forms_relaxed_by_dft": 5, "bonded_neighbours_Å": {"As103": "As6 2.41, As98 2.43, As104 2.43", "As104": "As103 2.43, As97 2.48, As98 2.53"}, "loewdin_charges_e": {"As103": 0.08, "As104": 0.07, "mean of all atoms": 0.03}, "gap_eV": {"r²SCAN+rVV10": 1.76, "HSE06-D3(BJ)": 2.15}, "band_edges_from_the_vacuum_eV": {"r²SCAN+rVV10": {"highest_filled": -5.32, "lowest_empty": -3.55}, "HSE06-D3(BJ)": {"highest_filled": -5.5, "lowest_empty": -3.35}}, "dipole_e_Å": -1.55, "positions_Å": "As6 11.53 3.99 16.13; As97 7.83 2.75 18.55; As98 10.04 5.26 19.69; As103 11.76 3.99 18.53; As104 10.04 2.72 19.68"}]}, "notes_on_the_results": {"doubts": ["With the molecule on it, the slab's own As6–As98 and As97–As98 parted, so the adsorption energy includes that opening."]}, "run_times": ["relaxations with the learned potential PET-MAD and D3(BJ), 3 runs (104 atoms): 46 to 254 s each on 8 vCPUs (AMD EPYC, Intel Xeon).", "r²SCAN+rVV10 relaxation in our DFT code, with the learned potential PET-MAD choosing the steps, 6 runs (102 to 104 atoms): 100 to 407 s each on 16 vCPUs (AMD EPYC, Intel Xeon).", "r²SCAN+rVV10 single point in our DFT code, with a search for lower electronic states, 6 runs (102 to 104 atoms): 249 to 1,154 s each on 16 vCPUs (AMD EPYC, Intel Xeon).", "rev-vdW-DF2 single point in our DFT code, with a search for lower electronic states, 2 runs (102 to 104 atoms): 172 to 296 s each on 16 vCPUs (AMD EPYC, Intel Xeon).", "RPBE single point in our DFT code, with a search for lower electronic states, 2 runs (102 to 104 atoms): 167 to 266 s each on 16 vCPUs (Intel Xeon).", "HSE06-D3(BJ) single point in our DFT code, with a search for lower electronic states (102 atoms): 1,601 s on 32 vCPUs (Intel Xeon).", "ωB97M-V single point in our DFT code, with a search for lower electronic states (102 atoms): 4,064 s on 32 vCPUs (Intel Xeon).", "r²SCAN+rVV10 relaxation of a molecule in our DFT code, with the learned potential PET-MAD choosing the steps (2 atoms): 14 s on 8 vCPUs (AMD EPYC).", "r²SCAN+rVV10 single point of a molecule in our DFT code, with a search for lower electronic states (2 atoms): 20 s on 8 vCPUs (AMD EPYC).", "rev-vdW-DF2 single point of a molecule in our DFT code, with a search for lower electronic states (2 atoms): 10 s on 8 vCPUs (AMD EPYC).", "RPBE single point of a molecule in our DFT code, with a search for lower electronic states (2 atoms): 8 s on 8 vCPUs (AMD EPYC).", "HSE06-D3(BJ) single point of a molecule in our DFT code, with a search for lower electronic states (2 atoms): 11 s on 8 vCPUs (AMD EPYC).", "ωB97M-V single point of a molecule in our DFT code, with a search for lower electronic states (2 atoms): 32 s on 8 vCPUs (AMD EPYC).", "HSE06-D3(BJ) single point in our DFT code, with a search for lower electronic states (104 atoms): 41 s on one H100.", "ωB97M-V single point in our DFT code, with a search for lower electronic states (104 atoms): 103 s on one H100."]}